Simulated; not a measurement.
{"formula": "AgCuHgSnS4", "space_group": "I-4", "property": "Bader charges", "method": {"name": "r²SCAN, with Bader's analysis of the density", "program": "our DFT code", "known_error": "In our tests on over 100 crystals, our DFT code's and VASP's mean charges of an element differed by 0.01 e in the median, and by about 0.3 e at most, in perchlorates, where our DFT code's match a calculation with all the electrons."}, "notes": ["A Bader charge is not an oxidation state: in a salt it's usually smaller, and in an alloy it also counts how the atoms share the space.", "Our own script averages the atoms' charges, and gives any maximum of the density on a bond between two like atoms of a non-metal or metalloid to those atoms.", "Electrons between the atoms, as in an electride, count as an atom's unless the density has a maximum there.", "The values leave out spin–orbit coupling.", "The remaining notes are on the crystal's structure and ground state.", "r²SCAN puts Cu's and Ag's filled d levels too high, so such a compound's gap is typically 0.6 to 1.1 eV too narrow, and can close."], "structure": {"cell": {"a": 5.741, "c": 11.132}, "sites": [["Ag", "2a", 0, 0, 0], ["Cu", "2b", 0, 0, 0.5], ["Hg", "2c", 0, 0.5, 0.25], ["Sn", "2d", 0, 0.5, 0.75], ["S", "8g", 0.2198, 0.2427, 0.6176]], "relaxed_in": "r²SCAN", "starting_structure": "a calculated one from the Open Quantum Materials Database"}, "values": {"mean_charges_e": {"Ag": 0.42, "Cu": 0.56, "Hg": 0.59, "Sn": 1.54, "S": -0.78}, "mean_basin_volumes_Å3": {"Ag": 22.1, "Cu": 14.0, "Hg": 24.9, "Sn": 19.1, "S": 25.8}}, "ground_state": {"method": "r²SCAN", "program": "our DFT code", "energy_above_hull_meV_per_atom": 2, "magnetic_order": "none"}, "run_times": {"this_property": ["Our DFT code, r²SCAN single point with Bader charges (8 atoms, 576 k-points): 46 s on 4 vCPUs (Intel Xeon)."]}}